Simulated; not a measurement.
{"formula": "LiTlMoCl6", "space_group": "C2", "property": "relaxed structure and formation energy", "method": {"name": "r²SCAN+U+rVV10 (U = 2.7 eV on Mo)", "program": "our DFT code", "known_error": "On oxides and halides with a U in our tests, it missed measured formation enthalpies by 0.03 eV per atom and volumes by 2% on average. Its competing phases and elements may have used any of our builds. Put on one zero, their energies agreed within 0.13 meV per atom in nine of ten, but about one magnetic run in fifty ended in another state."}, "notes": ["A learned potential took the relaxation's first steps, and DFT finished it. No distortion of lower symmetry was looked for, except any that an order of spins or orbitals brings, so the crystal may be unstable against one.", "The values with spin–orbit coupling rest on a further run, with no atom moved and the spins started along c. All the others leave it out. In our tests on six compounds, our DFT code and VASP differed by 0.01 eV per atom on average in the coupling's effect on the formation energy.", "The hull is built from a list of measured and predicted phases of these elements, in the same method. Most of those were relaxed by a learned potential and then loosely by DFT, which in a few left the potential's cell as it was.", "The energies of the metals with a U, and of O₂, F₂ and Cl₂, each have a shift that is fitted to measured formation enthalpies.", "A label such as Cl1 counts that element's sites, in the structure's order.", "The formation energy is relative to bcc Li, hcp Tl, Mo's fitted energy and Cl₂'s fitted energy.", "Our list of phases has no other structure of this formula, so none was compared.", "r²SCAN+U+rVV10 can choose the wrong magnetic order, or give one to a crystal that really has none.", "With a U, an order of the d orbitals can distort a crystal far more than it really does."], "caution": "Some of these results are doubtful; see the notes after them.", "structure": {"cell": {"a": 6.485, "b": 11.06, "c": 6.738, "beta": 91.35}, "sites": [["Li", "2a", 0, 0, 0], ["Tl", "2b", 0, 0.324, 0.5], ["Mo", "2a", 0, 0.6593, 0], ["Cl", "4c", 0.1279, 0.8231, 0.2048], ["Cl", "4c", 0.179, 0.5218, 0.2102], ["Cl", "4c", 0.1986, 0.1472, 0.2072]], "relaxed_in": "r²SCAN+U+rVV10 (U = 2.7 eV on Mo)", "before_relaxation": {"source": "a calculated one from the Alexandria database", "space_group": "P312", "cell": {"a": 6.546, "c": 6.95}, "sites": [["Li", "1a", 0, 0, 0], ["Tl", "1d", "1/3", "2/3", 0.5], ["Mo", "1e", "2/3", "1/3", 0], ["Cl", "6l", 0.3538, 0.0493, 0.8001]]}}, "values": {"formation_energy_eV_per_atom": -1.311, "energy_above_hull_meV_per_atom": 65, "band_gap_eV": 0.79, "gap_is_direct": false, "least_direct_gap_eV": 0.92, "density_g_per_cm3": 3.57, "volume_Å3_per_atom": 26.84, "magnetic_order": "ferromagnetic", "kind_of_order_is_decided_in_this_method": false, "net_moment_μB_per_formula_unit": 2.0, "formation_energy_with_spin_orbit_eV_per_atom": -1.29, "band_gap_with_spin_orbit_eV": 0.78, "dimensions_of_bonding": 3, "is_polar": true, "nearest_neighbours_Å": {"Mo–Cl": 2.36, "Li–Cl": 2.48, "Tl–Cl": 3.08}, "neighbours": {"Li": "6 Cl (2 at 2.48, 2 at 2.52 and 2 at 2.56 Å) [LiCl₆ octahedron, angles 78 to 98°]", "Tl": "6 Cl (2 at 3.08, 2 at 3.09 and 2 at 3.17 Å) [TlCl₆ octahedron, angles 83 to 101°]", "Mo": "6 Cl (2 at 2.36, 2 at 2.41 and 2 at 2.43 Å) [MoCl₆ octahedron, angles 83 to 100°]", "Cl1": "1 Mo at 2.41 Å, 1 Li at 2.52 Å and 1 Tl at 3.09 Å", "Cl2": "1 Mo at 2.36 Å, 1 Li at 2.56 Å and 1 Tl at 3.17 Å", "Cl3": "1 Mo at 2.43 Å, 1 Li at 2.48 Å and 1 Tl at 3.08 Å"}, "shortest_distances_of_other_pairs_Å": {"Li–Mo": 3.69}, "lowest_mixture_of_other_formulas": [{"formula": "Tl2MoCl6", "space_group": "Fm-3m", "share_of_atoms": 0.333, "formation_energy_eV_per_atom": -1.191, "structure_is_from": "the Materials Project"}, {"formula": "Li5MoCl8", "space_group": "Cmmm", "share_of_atoms": 0.311, "formation_energy_eV_per_atom": -1.854, "structure_is_by_analogy": true}, {"formula": "TlMoCl6", "space_group": "R3", "share_of_atoms": 0.296, "formation_energy_eV_per_atom": -1.094, "structure_is_from": "our own calculations"}, {"formula": "MoCl3", "space_group": "C2/m", "share_of_atoms": 0.059, "formation_energy_eV_per_atom": -1.308, "structure_is_from": "the Materials Project"}], "energy_above_that_mixture_meV_per_atom": 65}, "notes_on_the_results": {"notes": ["The crystal's relaxation began in space group P312 with 9 atoms in the primitive cell, and didn't keep that symmetry.", "Through its 6 Cl, Li shares edges with 3 Mo, and corners with 6 Tl. Through its 6 Cl, Tl shares corners with 6 Li and 6 Mo. Through its 6 Cl, Mo shares edges with 3 Li, and corners with 6 Tl.", "The magnetic order is undecided, since the lowest states are too close to rank with confidence.", "The gap depends on the order: in r²SCAN+U+rVV10 and on the same k-points, another state, with opposed spins and no net moment, has a gap that is 0.23 eV wider.", "Occupations of the d shells' natural orbitals, out of 1 for each spin, with U = 2.7 eV on Mo: Mo, majority 0.98 × 2, 0.45, 0.41, 0.33 and minority 0.38, 0.37, 0.20, 0.15, 0.14.", "The electrons with a U may settle in several states, and this is the lowest that a search found in this cell. The orbitals with a U have less symmetry than the starting structure, and the atoms were free to follow.", "The band gap is indirect, from the zone-boundary point k = (0.5, 0.5, 0) to the zone-boundary point k = (0, 1, 0.5). Both edges of the gap belong to the majority spin. The least direct gap within one spin lies at the zone-boundary point k = (0, 1, 0.5). Here k is in the reciprocal axes of the conventional cell.", "The gap in r²SCAN+U+rVV10 may be too narrow, but a U on Mo or W can also open a gap in a crystal that is really a metal."]}, "run_times": {"relaxation_and_ground_state": ["The learned potential PET-MAD, first guess at the structure, which DFT may not use (9 atoms): 21 s on 4 vCPUs (AMD EPYC).", "Our DFT code, r²SCAN+U+rVV10 single point (9 atoms, 4×4×4 k-mesh, spin-polarised): 24 s on 4 vCPUs (AMD EPYC).", "Our DFT code, r²SCAN+U+rVV10 search for the lowest filling of the orbitals, 3 runs (9 atoms, 12 k-points, spin-polarised, light settings): 13 to 73 s each on 4 vCPUs (AMD EPYC), summing to 2.2 min.", "Our DFT code, r²SCAN+U+rVV10 single point, 12 runs (9 atoms): from 7 s (3×3×3 k-mesh, spin-polarised, light settings) to 23 s (60 k-points, spin-polarised, light settings) on 4 vCPUs, summing to 3.0 min.", "Our DFT code, r²SCAN+U+rVV10 single point, 6 runs (spin-polarised): from 10 s (18 atoms, 32 k-points, light settings) to 19 s (9 atoms, 192 k-points) on 16 vCPUs, summing to 76 s.", "Our DFT code, r²SCAN+U+rVV10 relaxation, 6 runs (spin-polarised): from 21 s (9 atoms, 192 k-points, 2 steps) to 45 s (9 atoms, 81 k-points, 9 steps) on 16 vCPUs (Intel Xeon), summing to 3.4 min.", "Our DFT code, r²SCAN+U+rVV10 single point with band energies, 3 runs (9 atoms, spin-polarised): from 9 s (192 k-points, bands at 12 k-points) to 38 s (192 k-points, bands at 146 k-points) on 16 vCPUs, summing to 57 s.", "Our DFT code, r²SCAN+U+rVV10+SOC single point with band energies (9 atoms, 60 k-points, bands at 17 k-points): 36 s on 16 vCPUs (Intel Xeon).", "Together these used 2.0 vCPU-hours."]}}